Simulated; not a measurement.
{"formula": "SrClF", "space_group": "P4/nmm", "property": "point defect", "of": {"defect": "interstitial F"}, "method": {"name": "r²SCAN supercell at one k-point, searched from several starting structures in PBEsol, relaxed in VASP, given its energies by single points in our DFT code, corrected for its size, and set against HSE06's band edges", "program": "VASP 6.6.1 for the supercells' structures, with our DFT code for their energies, our DFT code for the band edges and the permittivity, and pydefect 0.10.1 for the correction", "known_error": "This sort of defect wasn't checked systematically, but donors' levels deeper than 0.1 eV were 0.4 eV from measured ones on average, and anion vacancies' 0.6 eV; formation energies were 0.5 eV off for Schottky and Frenkel pairs, nearly all in halides, and a like calculation of neutral oxygen vacancies was 0.8 eV off. All those tests but the oxygen vacancies' had VASP's energies for the supercells, and not our DFT code's. The cells weren't relaxed again in our DFT code, which would usually change the energies only slightly. A capture's relaxation and emission peak are more sensitive to that."}, "notes": ["The remaining notes are on the crystal's structure and ground state.", "The gap of a halide in r²SCAN is typically 25 to 35% too narrow, by our tests."], "caution": "Some of these results are doubtful; see the notes after them.", "values": {"host_band_gap_eV": 7.37, "stable_charges": [1, 0, -1], "further_charges_may_be_stable": true, "transition_levels": [{"charges": "+1/0", "above_valence_band_eV": 1.82, "below_conduction_band_eV": 5.54}, {"charges": "0/-1", "above_valence_band_eV": 1.97, "below_conduction_band_eV": 5.39}], "formation_energy_with_fermi_level_at_valence_band_top_eV": {"+1": 1.24, "0": 3.06, "-1": 5.03}, "formation_energy_with_fermi_level_in_mid_gap_eV": 1.35, "growth_for_these_energies": {"favours_the_defect": "most", "chemical_potentials_from_elements_at_0_K_eV": {"F": -3.09}, "in_equilibrium_with": ["Cl₂ gas at 1000 K and 1 bar", "solid SrF₂ from the Materials Project"]}, "opposite_growth": {"chemical_potentials_from_elements_at_0_K_eV": {"F": -6.55}, "in_equilibrium_with": ["elemental Sr", "solid SrCl₂ from the Materials Project"], "adds_to_formation_energy_eV": 3.45}, "unpaired_electrons": {"+1": 0, "0": 1, "-1": 0}, "capture_of_a_carrier": {"charge_before": 0, "captures": "electron", "zero_phonon_line_eV": 5.39, "relaxation_energy_eV": 1.41, "mean_phonon_energy_meV": 29, "huang_rhys_factor": 49.1, "classical_barrier_to_nonradiative_capture_eV": 2.8, "emission_peak_if_radiative_eV": 3.98, "emission_width_at_300_K_eV": 0.67}}, "structure": {"origin_choice": 2, "cell": {"a": 4.124, "c": 6.98}, "sites": [["Sr", "2c", 0.25, 0.25, 0.2002], ["Cl", "2c", 0.25, 0.25, 0.6453], ["F", "2a", 0.75, 0.25, 0]], "relaxed_in": "r²SCAN", "starting_structure": "a measured one from the Crystallography Open Database"}, "ground_state": {"method": "r²SCAN", "program": "our DFT code", "energy_above_hull_meV_per_atom": 0, "magnetic_order": "none"}, "notes_on_the_results": {"notes": ["Charges from +3 to −1 were calculated, in a supercell of 48 atoms whose images lie 10.8 Å apart. There, at one mean-value k-point, away from Γ, VASP relaxed 16 defect structures with PBEsol, and then, with r²SCAN, the best at each charge that the defect held. A relaxation stops, often at its first step in the second functional, once it is predicted to gain under 4 meV more in the first or 8 meV in the second, and that gain is counted. One that runs out of steps may have up to 50 meV left. The size correction (after Kumagai and Oba) uses a static permittivity of 8.1.", "Aligned by the mean electrostatic potential, HSE06's valence-band top lies 0.60 eV below r²SCAN's, and its conduction-band bottom 0.26 eV above r²SCAN's, whose gap is 6.51 eV with the supercell's settings. Unless it is said below, a deep level stays put while those edges move, so its depth changes by that edge's shift.", "The formation energies and levels are from single points in our DFT code with r²SCAN, at the same k-point, on the structures that VASP relaxed: the perfect cell's and the defect's at charges of +3, +1, 0 and −1. The elements' energies are our DFT code's too, as the chemical potentials are. The structures, the spins, the orbitals that decide which states count and the relaxation that follows a capture are VASP's. So are r²SCAN's own gap and band edges above.", "At a charge of −1, it has 2 Sr at 2.31 Å, 2 Cl at 2.64 Å and 1 F at 2.80 Å. At a charge of 0, with one unpaired electron and 95% of the atoms' spin on one F and two Cl, it has 2 Cl at 2.37 Å, 2 Sr at 2.41 Å and 1 F at 2.65 Å. At a charge of +1, it has 1 Cl at 1.90 Å, and one Cl atom has moved 1.2 Å away from it. At a charge of +3, it has 1 Cl at 1.95 Å, and one F atom has moved 1.8 Å off its site.", "From its element at 0 K, whatever else that would form, it costs 3.09 eV less.", "At a charge of 0 the defect can capture an electron from the conduction-band bottom, which frees 5.39 eV. The atoms then move, by 4.2 amu^½ Å in mass-weighted distance, and give 1.41 eV to phonons, so the emission peaks at 3.98 eV. Of that relaxation, 0.48 eV is the correction for the cell's size, mostly for the ions' polarisation beyond it. The motion and its forces are only those within the cell. By the forces that set off that motion, the phonons' mean energy is 29 meV, and so the Huang–Rhys factor is 49. That makes the band 0.47 eV wide at half its height in the cold, and 0.67 eV at 300 K. The two states' parabolas cross 2.8 eV up, which is the classical barrier to capture without light. Any error in HSE06's gap passes into these energies. Stiff modes rule the phonons' mean energy, so the Huang–Rhys factor is a lower bound. In our tests in GaN, this method's emission peaks were 0.15 to 0.9 eV too low.", "At a charge of +3 at least one starting structure didn't settle, or rearranged the whole cell, and is left out.", "These further numbers aren't settled. With a calculated band mass of 0.55 free-electron masses, a hydrogen-like model would bind the electron at a charge of +2 by roughly 1 eV, though it doesn't hold for so tight an orbit.", "At a charge of +3, but for the move of the valence-band top to HSE06's, holes are bound hardly more deeply than in the perfect crystal, if at all, and may lie on the host. So that charge isn't counted. Whether a charge more positive than +1 is stable isn't known, since that turns on an energy that this method can't give.", "Cl₂ and F₂ are taken as no richer than at 1000 K and 1 bar, and all else is at 0 K. With the Fermi level less than 2.33 eV below the conduction-band bottom its energy is below zero, so it would form until it had pushed the Fermi level back.", "The charge 0 is stable by only 0.08 eV, which is within this method's error, so it may not be stable at all. Each charge's spin was chosen at a k-point that splits degenerate levels, and in PBEsol unless another came close there, so a higher one may be the true one. Only its likeliest places were calculated, so a lower one may have been missed. Only the nearest neighbours are listed, so longer bonds may be left out. HSE06 often makes so wide a gap too narrow, by a few tenths of an eV or, in the widest, by over 2 eV, so levels may lie further from one edge or both than is given, and one just inside the true gap may be missed. The edges' error also passes into the formation energies of charged states, and of those with a shallow or localised carrier.", "At one or more charges, the potentials at the distant atoms, on which the correction for the supercell's size is aligned, disagree among themselves. So that correction is unusually uncertain there, and the values that it's likeliest to spoil aren't given."]}, "run_times": {"this_property": ["Our DFT code, r²SCAN single point (6 atoms, 72 k-points): 8 s on 4 vCPUs (Intel Xeon).", "Our DFT code, HSE06 single point (6 atoms, 75 k-points): 8 s on 16 vCPUs (Intel Xeon).", "Our DFT code, r²SCAN single point with band energies (6 atoms, 245 k-points, bands at 4 k-points): 9 s on 4 vCPUs (Intel Xeon).", "Our DFT code, r²SCAN DFPT Γ-point phonons, permittivity and Born charges with their ground state (6 atoms, 72 k-points, further k-points of its own for the field's response): 15 s on 4 vCPUs (AMD EPYC).", "pydefect, finite-size charge corrections, 21 runs: 2 to 3 s each on 4 vCPUs (AMD EPYC), summing to 48 s.", "Our DFT code, r²SCAN single point, 5 runs (1 k-point): from 12 s (49 atoms, charged cell) to 31 s (49 atoms, spin-polarised) on 4 vCPUs (Intel Xeon), summing to 89 s.", "Its runs, timed or not, include those on the perfect crystal, and any on an element, but not those behind its hull of competing phases."]}}